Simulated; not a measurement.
{"step": "MoO2Br* → MoO2* + Br*", "face": "tetragonal MoSi₂(110)", "about": "Part of a network of reactions for the thermal atomic layer deposition of MoSi2 on itself. The slab was cut from the crystal at rev-vdW-DF2's lattice (a = 3.215, c = 7.867 Å), and is 6.8 Å thick, with its lowest 50% of atoms held and Mo and Si outermost. In rev-vdW-DF2 its surface energy is 8% above that of the lowest face that was tried, (112), at chemical potentials midway between those of the film's equilibria with its two neighbouring solids. In rev-vdW-DF2's tests of this slab with Cl, CO and an adatom, a finer k-mesh than the energies' moved an energy of adsorption by up to 0.005 eV (0.2%), a wider cell (where the site was the same) by 0.007 eV (0.3%), and more held layers by 0.04 eV (2.1%), where the percentages are of those energies' mean size. The film is taken to be this form of the crystal, though it may grow in another, or be amorphous.", "method": "Plane-wave PAW DFT in our DFT code. rev-vdW-DF2 made the structures and vibrations, from starts that learned potentials proposed, and r²SCAN+rVV10, optB88-vdW and RPBE are single points on those structures. optB88-vdW is close kin to rev-vdW-DF2, so their agreement shows little, and RPBE has no dispersion, so it binds large fragments too weakly. A star marks what is adsorbed. Each fragment is alone in its cell on a clean face, where a film that grows is crowded and rough. Energies are electronic, with no zero-point energy unless they say so. The slab is Mo28Si56, with its lowest 42 atoms held, in a cell of 1.25 nm² by 22.5 Å, with a dipole correction. Its k-mesh is 2×2 shifted for structures and 3×3 for energies, which are extrapolated from a Gaussian smearing of 0.2 eV. Each energy had a search for lower electronic states. rev-vdW-DF2's also tested for a magnet, and the other methods have spin only where it found one. Wavenumbers are with the slab held still, so by the reduced mass the stretch of a bond to one of its atoms is too low, by up to about half where that atom is much the lighter. Reactants and products are each at their lowest found, and apart, from runs that aren't among those timed here. Atoms count as bonded within 1.22 times the sum of their covalent radii plus 0.1 Å, and hollows of different stacking aren't told apart.", "search": "The learned potential PET-MAD began 18 scans and 40 guesses with the bonds half made, and refined the lowest, which it also tried at 24 other places. Another learned potential climbed from 32 copies of the lowest tops. DFT tried 3 of the lowest paths, and a lower one may exist. Moves between sites and conformers are taken to be faster than the step. One calculator jumped between all these structures, which is the likely cause of any warning on its trajectory's energy.", "known_errors": ["Against 15 barriers of small molecules on Ru, Rh, Ir and NiAl, derived from measurements (three are those of functionals that match molecular beams, one of them RPBE), the mean absolute error was 0.41 eV (46% of the mean size) in rev-vdW-DF2, 0.50 (55%) in r²SCAN+rVV10, 0.35 (39%) in optB88-vdW and 0.16 (18%) in RPBE. On average rev-vdW-DF2 put the 7 from the gas 0.56 eV (77%) too low, the 5 splittings on the surface 0.29 eV (31%) too low and the 3 recombinations 0.28 eV (22%) too high. In rev-vdW-DF2, 29 differences between them of over 0.2 eV (0.87 on average) were 58% off, and 86% had the right sign. So rev-vdW-DF2 missed our pass mark (0.2 eV and 25%, with differences under 50% off and 85% right in sign). RPBE met it. Trends between faces are barely tested. No measured case had a halogen, a precursor or a large ligand, or was on Mo or a silicide.", "In all 26 whole reactions that were checked against tabulated enthalpies (of metal halides, carbonyls and RuO₄), all four methods put the way from the gaseous precursor to the film too far uphill, by a mean 1.6 to 1.9 eV a molecule (47% to 57% of the mean size). Their spread doesn't show this error, and how it's shared among the steps is unknown.", "A random 162 steps were searched again on PET-MAD alone, about three times as hard and from another seed. In rev-vdW-DF2 its top was over 0.1 eV lower (about 14% of a typical barrier) in 24, and that much higher in 11. Only 10 of the lower ones were converged saddles that lead to the products, and those were at most 0.5 eV lower.", "As a test of the program alone, VASP made r²SCAN+rVV10 single points on the same structures for 1099 steps of smaller fragments without spin. Its barriers differed from our DFT code's by a mean 0.004 eV (0.6% of their mean size), and by at most 0.03."], "outcome": "On the lowest proposed path DFT found no saddle, and its products relaxed straight back to the reactants. The path may rise further, so the barrier is a lower bound for it. The top is no stationary point: DFT relaxed it with its reacting coordinates held where PET-MAD's path was highest, and with springs on any other bond within the adsorbate that was about to part.", "top_above_the_reactants_eV": {"rev-vdW-DF2": 0.15, "r²SCAN+rVV10": 0.18, "optB88-vdW": 0.13, "RPBE": 0.17, "range": "0.05 eV, 32% of their mean size (0.05 eV without RPBE)"}, "reaction_energy_eV": {"rev-vdW-DF2": 0.09, "r²SCAN+rVV10": 0.08, "optB88-vdW": 0.06, "RPBE": 0.04, "range": "0.05 eV, of values near zero (0.03 eV without RPBE)", "signs": "agree"}, "rates": {"about": "By transition-state theory, at kT/h over the highest in free energy of the top and the two sides, with no tunnelling, diffusion or count of equivalent paths. Where two fragments meet, a constant is per site, and is to be multiplied by both coverages. The adsorbate's atoms vibrate harmonically on a rigid slab, with imaginary modes and those under 50 cm⁻¹ raised to that, which understates the entropy of what is loosely bound.", "°C": [200, 300, 400], "forward": {"rev-vdW-DF2_zero_point_change_to_the_top_eV": 0.0, "rev-vdW-DF2_prefactor_over_the_top_at_300_°C_per_s": "1.5e+12", "log10_rate_constant_per_s": {"rev-vdW-DF2": [10.6, 10.9, 11.1], "r²SCAN+rVV10": [10.3, 10.6, 10.8], "optB88-vdW": [10.8, 11.1, 11.2], "RPBE": [10.4, 10.7, 10.9], "range": [0.5, 0.5, 0.4], "range_without_RPBE": [0.5, 0.5, 0.4]}}, "backward": {"rev-vdW-DF2_zero_point_change_to_the_top_eV": 0.0, "rev-vdW-DF2_prefactor_over_the_top_at_300_°C_per_s": "6.5e+11", "log10_rate_constant_per_s": {"rev-vdW-DF2": [11.1, 11.3, 11.3], "r²SCAN+rVV10": [10.7, 10.9, 11.0], "optB88-vdW": [11.0, 11.2, 11.3], "RPBE": [10.5, 10.7, 10.9], "range": [0.6, 0.6, 0.4], "range_without_RPBE": [0.4, 0.4, 0.3]}}}, "in_rev-vdW-DF2": {"apart": {"MoO2Br*": "Mo to 2 Mo and 2 Si; Br to 1 Mo; O to 1 Mo (×2)", "MoO2*": "Mo to 2 Mo and 2 Si; O to 1 Mo (×2)", "Br*": "Br to 1 Mo"}, "along_the_path": {"before": {"eV_against_the_top_on_the_structures_mesh": -0.1, "parting_Mo1–Br2_Å": 2.79, "bonded": "Mo to 2 Mo and 2 Si; Br to 1 Mo; O to 1 Mo (×2)"}, "top": {"eV_against_the_top_on_the_structures_mesh": 0.0, "parting_Mo1–Br2_Å": 3.51, "bonded": "Mo to 2 Mo and 2 Si; Br to 1 Mo; O to 1 Mo (×2)"}}, "at_the_top": {"bonds_to_the_slab_Å": {"Mo1–Si(s)": [2.35, 2.39], "Mo1–Mo(s)": [2.82, 2.86], "Br2–Mo(s)": [2.62], "O3–Mo(s)": [2.03], "O4–Mo(s)": [2.05]}, "own_bonds_Å": {"Mo1–O3": 1.88, "Mo1–O4": 1.87}, "bader_charge_e": -1.47, "bader_charges_e": {"Mo1": 1.03, "Br2": -0.52, "O3": -0.99, "O4": -0.99}, "work_function_eV": {"clean": 4.45, "with_it": 5.08}, "d_band_centre_of_the_bonded_atoms_when_clean_eV": -0.11, "largest_move_of_a_slab_atom_Å": 0.21, "wavenumbers_cm-1": "16 39 131 146 149 169 192 241 348 406 637 671", "structure_Å": "Mo1 0.00 0.00 1.79; Br2 2.23 2.62 2.50; O3 1.19 -1.43 2.05; O4 -1.58 0.96 2.06; Si(s) -1.02 -1.26 0.03; Si(s) 0.87 1.07 -0.11; Mo(s) 1.65 -1.58 0.08; Mo(s) -1.73 1.42 0.07; Mo(s) 2.56 2.94 -0.08"}}, "run_times": ["a search for a fragment's poses with the learned potential PET-MAD (88 atoms): 653 s on 16 vCPUs (Intel Xeon).", "a search for a step's saddles with the learned potential PET-MAD (88 atoms): 729 s on 16 vCPUs (AMD EPYC).", "rev-vdW-DF2 search for a saddle and its ends in our DFT code, with the learned potential PET-MAD choosing the steps, 2 runs (88 atoms): 116 to 823 s each on 16 vCPUs (AMD EPYC).", "rev-vdW-DF2 relaxation of a slab in our DFT code (84 atoms): 23 s on 16 vCPUs (AMD EPYC).", "rev-vdW-DF2 single point on a slab in our DFT code, with a search for lower electronic states, 3 runs (84 to 88 atoms): 35 to 441 s each on 16 vCPUs (AMD EPYC, Intel Xeon).", "r²SCAN+rVV10 single point on a slab in our DFT code, with a search for lower electronic states, 2 runs (84 to 88 atoms): 108 to 251 s each on 16 vCPUs (AMD EPYC, Intel Xeon).", "optB88-vdW single point on a slab in our DFT code, with a search for lower electronic states, 2 runs (84 to 88 atoms): 63 to 94 s each on 16 vCPUs (AMD EPYC, Intel Xeon).", "RPBE single point on a slab in our DFT code, with a search for lower electronic states, 2 runs (84 to 88 atoms): 28 to 101 s each on 16 vCPUs (AMD EPYC, Intel Xeon).", "searches for saddles and their ends with a learned potential, and not DFT (88 atoms): 31 s on one shared H100.", "rev-vdW-DF2 force constants of an adsorbate by finite differences in our DFT code (88 atoms): 541 s on 16 vCPUs (Intel Xeon)."]}